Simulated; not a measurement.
{"formula": "Sr2CeMgS5", "space_group": "Cmc2_1", "property": "effective masses", "method": {"name": "r²SCAN without spin–orbit coupling or phonons, as the bare bands' conductivity masses, averaged over each edge's carriers at 300 K", "program": "The DFT code and BoltzTraP2 26.3.1"}, "notes": ["A carrier's mass is the harmonic mean over directions.", "The distance to the next band is the least at one k-point, among the states within 0.1 eV of the edge.", "A density-of-states mass gives the effective density of states at 300 K, and can lie under the conductivity mass where a band isn't parabolic.", "Values are capped at 50 mₑ. A heavier mass is only rough, and the interpolation's noise can make it far too light.", "Coordinates of k are in the reciprocal axes of the conventional cell.", "The remaining notes are on the crystal's structure and ground state.", "r²SCAN leaves the 4f electron of trivalent Ce at the Fermi level, which can make an insulator a metal. A partly filled 4f shell has several states in r²SCAN, and a calculation can end in one that is up to 0.1 eV per atom above the lowest."], "caution": "Some of these results are doubtful; see the notes after them.", "values": {"electron_mass_mₑ": "over 50", "electron_masses_by_direction_mₑ": {"along a": 28, "along c": "over 50", "along b": "over 50"}, "electron_density_of_states_mass_mₑ": 31, "effective_density_of_conduction_states_at_300_K_per_cm3": 4.3e+21, "conduction_bottom_at": "zone-boundary point k = (0, 1, 0)", "distance_to_the_next_conduction_band_eV": 0.0, "hole_mass_mₑ": 1.7, "hole_masses_by_direction_mₑ": {"along c": 1.4, "along b": 1.7, "along a": 2.3}, "hole_density_of_states_mass_mₑ": 1.8, "effective_density_of_valence_states_at_300_K_per_cm3": 5.8e+19, "valence_top_at": "zone-boundary point k = (0, 1, 0)", "distance_to_the_next_valence_band_eV": 0.03}, "structure": {"cell": {"a": 4.125, "b": 17.093, "c": 12.55}, "sites": [["Sr", "4a", 0, 0.1036, 0], ["Sr", "4a", 0, 0.1258, 0.3856], ["Ce", "4a", 0, 0.2136, 0.6753], ["Mg", "4a", 0, 0.4779, 0.2235], ["S", "4a", 0, 0.0579, 0.6338], ["S", "4a", 0, 0.2817, 0.0296], ["S", "4a", 0, 0.3052, 0.3152], ["S", "4a", 0, 0.3713, 0.6856], ["S", "4a", 0, 0.4979, 0.9107]], "relaxed_in": "r²SCAN", "starting_structure": "a calculated one from the Alexandria database"}, "ground_state": {"method": "r²SCAN", "program": "dft", "energy_above_hull_meV_per_atom": 45, "magnetic_order": "none"}, "notes_on_the_results": {"notes": ["Electrons, whose edge lies at the zone-boundary point k = (0, 1, 0): 28.3 mₑ along a, 400 along c and 3300 along b, with a harmonic mean of 79. Their density-of-states mass, with all bands and valleys, is 30.7 mₑ. At the edge's own wavevector, the next band lies 0.01 eV higher. Among the states within 0.1 eV of the edge, that vertical distance falls to zero.", "HSE06 puts the conduction bottom at zone-boundary point k = (0.5, 0.5, 0.5), so the electrons' masses may differ from these.", "The gap of these bands, 1.08 eV, is well under HSE06's with spin–orbit coupling, 1.82, so their edges may be other states than the real ones, or have other shapes.", "The conduction band may be cerium's 4f, which r²SCAN misplaces.", "The remaining notes are on the crystal's structure and ground state.", "At its size, the gap in r²SCAN is typically 20 to 40% too narrow, by our tests, and can be under half the real one.", "Its Ce comes out tetravalent, with no moment, which is doubtful in a compound without N, O, F or Cl: in our tests Ce was trivalent in all 30 such compounds that had a gap and a measured structure, though most of their formulas ask for that. So the real crystal, if it exists, may have moments on Ce, and then a narrower gap or none, whatever the method's usual error."], "on_the_method": {"known_error": "We have no test on bands as narrow as its electrons', whose masses depend strongly on the functional, and whose real carriers often hop as small polarons."}}, "run_times": {"this_property": ["r²SCAN single point with band energies, 6 runs (18 atoms, 24 k-points): from 19 s (bands at 34 k-points) to 1.7 min (bands at 320 k-points) on 16 vCPUs, summing to 4.8 min.", "BoltzTraP2, band interpolation and Boltzmann transport (18 atoms, 20 bands, 379 irreducible k-points): 16 s on 4 vCPUs (AMD EPYC).", "Together these used 78 vCPU-minutes."]}}